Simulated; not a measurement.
{"formula": "NaCaMnO4", "space_group": "Cmcm", "property": "electric field gradients and quadrupole couplings", "method": {"name": "r²SCAN+U (U = 1.7 eV on Mn)", "program": "dft", "known_error": "In our tests on 74 crystals, none a known magnet or with a U, 83 quadrupole couplings lay typically 10% from the measured ones, but small ones can be far off, and in four salts with nearly degenerate d orbitals Fe's Mössbauer splittings were mostly 1.6 to 3 times too large."}, "notes": ["The gradients are for atoms at rest. Vzz is the tensor's principal value of largest size. A coupling is the size of eQVzz/h, for the isotope's tabulated quadrupole moment Q (Stone, IAEA, INDC(NDS)-0833, 2021). A site's number counts its element's sites in the structure's order.", "The gradients are those of the magnetic state, whose order, uneven filling of the orbitals or slight distortion can give a site a gradient or an asymmetry that the structure's symmetry forbids. Where it makes a site's atoms differ, the largest is given. An NQR line leaves out the hyperfine field of that order, which would split it.", "The remaining notes are on the crystal's structure and ground state.", "In our tests on oxides, the gap in r²SCAN with a U missed measured ones by 0.5 eV on average, and was about as often too wide as too narrow.", "r²SCAN+U can choose the wrong magnetic order, or give one to a crystal that really has none."], "caution": "Some of these results are doubtful; see the notes after them.", "values": {"sites": {"Na": {"Vzz_1e21_V_per_m2": -1.34, "asymmetry": 0.53, "Vzz_axis": "along c", "isotope": "23Na", "quadrupole_coupling_size_MHz": 3.38, "highest_NQR_line_MHz": 1.77}, "Ca": {"Vzz_1e21_V_per_m2": 1.41, "asymmetry": 0.08, "isotope": "43Ca", "quadrupole_coupling_size_MHz": 1.4, "highest_NQR_line_MHz": 0.299}, "Mn": {"Vzz_1e21_V_per_m2": 0.71, "asymmetry": 0.91, "isotope": "55Mn", "quadrupole_coupling_size_MHz": 5.7, "highest_NQR_line_MHz": 1.53}, "O1": {"Vzz_1e21_V_per_m2": 7.5, "asymmetry": 0.04, "isotope": "17O", "quadrupole_coupling_size_MHz": 4.64, "highest_NQR_line_MHz": 1.39}, "O2": {"Vzz_1e21_V_per_m2": 7.72, "asymmetry": 0.09, "isotope": "17O", "quadrupole_coupling_size_MHz": 4.78, "highest_NQR_line_MHz": 1.43}}}, "structure": {"cell": {"a": 5.791, "b": 9.189, "c": 7.15}, "sites": [["Na", "4c", 0, 0.3206, 0.25], ["Ca", "4a", 0, 0, 0], ["Mn", "4c", 0, 0.6478, 0.25], ["O", "8f", 0, 0.2477, 0.5599], ["O", "8g", 0.2393, 0.5374, 0.25]], "relaxed_in": "r²SCAN+U (U = 1.7 eV on Mn)", "starting_structure": "a calculated one from the Open Quantum Materials Database"}, "ground_state": {"method": "r²SCAN+U", "program": "dft", "energy_above_hull_meV_per_atom": 36, "magnetic_order": "antiferromagnetic"}, "notes_on_the_results": {"notes": ["Where the asymmetry is near 1, Vzz's sign and axis say little.", "The remaining notes are on the crystal's structure and ground state.", "The electrons with a U may settle in several states, and this is the lowest that a search found in this cell."]}, "run_times": {"this_property": ["r²SCAN+U single point with electric field gradients (14 atoms, 192 k-points, spin-polarised): 16 s on 16 vCPUs (AMD EPYC)."]}}